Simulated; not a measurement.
{"series": "Core levels after a step on hydroxylated monoclinic HfO₂(-111), with 2.3 terminal OH and 2.3 bridging OH per nm²: Sn(NMe₂)₄ loses one NMe₂ after another, the first as it arrives from the gas", "what_changes": "the number of ligands already lost", "about": "These values are gathered from the members' own records, and the series may have further members that aren't given here. A pair of members is compared in the methods that have both. The methods disagree on it if two put it in opposite orders, each by more than any stated margin, and it's otherwise too close to tell if one is within that margin. Signs are counted likewise. A percentage is null where the mean size is within the margin. Agreement between methods doesn't show that they're right.", "quantities": [{"quantity": "Sn 3d5/2 binding energy from the clean face's vacuum level, in eV", "methods_and_checks": ["Plane-wave PAW DFT in VASP 6.6.1, as the difference of total energies with and without a core hole, corrected on a surface for the hole's periodic images. Each functional takes the same structure, which r²SCAN+rVV10 in our DFT code relaxed, mostly from a learned potential's proposal. Each element's binding energies are tied to one measured line, so the functionals' agreement on their size shows little, and it's their changes between members that test them. The runs have a frozen core, and on our test molecules r²SCAN's 2p shifts of Al, Si, P and S were on average 6 to 7% larger than all-electron PySCF's, by up to 0.6 eV, and some metals' were off by as large a share or more. A small shift whose initial- and final-state parts nearly cancel can be off by a larger one. A member with unlike atoms of an element gives the sort that its note names. Unless the quantity names an element, that atom can be of another element from one member to the next, as the one that binds comes first. Outside metals each face has its own zero, its vacuum level, so a change of binding energy between faces includes that of their potentials, and spectra wouldn't show it as it stands. Members can differ in their site and coverage, and their own records have the known errors."], "members": [{"member": "0", "note": "3d5/2 of Sn in C6H18N3Sn, bonded to 3 N, and to 2 O of the surface; its sort is unchecked against measurements", "r²SCAN": 491.37, "HSE06": 491.5, "PBEsol": 491.16}, {"member": "1", "note": "3d5/2 of Sn in C4H12N2Sn, bonded to 2 N, and to 2 O of the surface; its own record has a doubt; its sort is unchecked against measurements", "r²SCAN": 491.85, "HSE06": 492.01, "PBEsol": 491.61}], "agreement": {"margin": 0.1, "all methods": {"on_each_member's_sign": {"agree": 2, "disagree": 0}, "on_each_pair's_order": {"agree": 1, "disagree": 0}}, "HSE06 against r²SCAN": {"on_each_member's_sign": {"agree": 2, "disagree": 0}, "on_each_pair's_order": {"agree": 1, "disagree": 0}, "mean_difference": 0.145, "mean_absolute_difference_as_percent_of_the_mean_size": 0.0, "mean_absolute_difference_in_changes_between_members_as_percent_of_their_mean_size": 6.2}, "PBEsol against r²SCAN": {"on_each_member's_sign": {"agree": 2, "disagree": 0}, "on_each_pair's_order": {"agree": 1, "disagree": 0}, "mean_difference": -0.225, "mean_absolute_difference_as_percent_of_the_mean_size": 0.0, "mean_absolute_difference_in_changes_between_members_as_percent_of_their_mean_size": 6.3}}}, {"quantity": "N 1s binding energy from the clean face's vacuum level, in eV", "methods_and_checks": ["Plane-wave PAW DFT in VASP 6.6.1, as the difference of total energies with and without a core hole, corrected on a surface for the hole's periodic images. Each functional takes the same structure, which r²SCAN+rVV10 in our DFT code relaxed, mostly from a learned potential's proposal. Each element's binding energies are tied to one measured line, so the functionals' agreement on their size shows little, and it's their changes between members that test them. The runs have a frozen core, and on our test molecules r²SCAN's 2p shifts of Al, Si, P and S were on average 6 to 7% larger than all-electron PySCF's, by up to 0.6 eV, and some metals' were off by as large a share or more. A small shift whose initial- and final-state parts nearly cancel can be off by a larger one. A member with unlike atoms of an element gives the sort that its note names. Unless the quantity names an element, that atom can be of another element from one member to the next, as the one that binds comes first. Outside metals each face has its own zero, its vacuum level, so a change of binding energy between faces includes that of their potentials, and spectra wouldn't show it as it stands. Members can differ in their site and coverage, and their own records have the known errors."], "members": [{"member": "0", "note": "1s of N in C6H18N3Sn, bonded to 2 C and Sn, and to Hf of the surface; its sort is unchecked against measurements", "r²SCAN": 403.43, "HSE06": 403.56, "PBEsol": 403.55}, {"member": "1", "note": "1s of N in C4H12N2Sn, bonded to 2 C and Sn, and to Hf of the surface; its own record has a doubt; its sort is unchecked against measurements", "r²SCAN": 403.65, "HSE06": 403.79, "PBEsol": 403.77}], "agreement": {"margin": 0.1, "all methods": {"on_each_member's_sign": {"agree": 2, "disagree": 0}, "on_each_pair's_order": {"agree": 1, "disagree": 0}}, "HSE06 against r²SCAN": {"on_each_member's_sign": {"agree": 2, "disagree": 0}, "on_each_pair's_order": {"agree": 1, "disagree": 0}, "mean_difference": 0.135, "mean_absolute_difference_as_percent_of_the_mean_size": 0.0, "mean_absolute_difference_in_changes_between_members_as_percent_of_their_mean_size": 4.5}, "PBEsol against r²SCAN": {"on_each_member's_sign": {"agree": 2, "disagree": 0}, "on_each_pair's_order": {"agree": 1, "disagree": 0}, "mean_difference": 0.12, "mean_absolute_difference_as_percent_of_the_mean_size": 0.0, "mean_absolute_difference_in_changes_between_members_as_percent_of_their_mean_size": 0.0}}}, {"quantity": "C 1s binding energy from the clean face's vacuum level, in eV", "methods_and_checks": ["Plane-wave PAW DFT in VASP 6.6.1, as the difference of total energies with and without a core hole, corrected on a surface for the hole's periodic images. Each functional takes the same structure, which r²SCAN+rVV10 in our DFT code relaxed, mostly from a learned potential's proposal. Each element's binding energies are tied to one measured line, so the functionals' agreement on their size shows little, and it's their changes between members that test them. The runs have a frozen core, and on our test molecules r²SCAN's 2p shifts of Al, Si, P and S were on average 6 to 7% larger than all-electron PySCF's, by up to 0.6 eV, and some metals' were off by as large a share or more. A small shift whose initial- and final-state parts nearly cancel can be off by a larger one. A member with unlike atoms of an element gives the sort that its note names. Unless the quantity names an element, that atom can be of another element from one member to the next, as the one that binds comes first. Outside metals each face has its own zero, its vacuum level, so a change of binding energy between faces includes that of their potentials, and spectra wouldn't show it as it stands. Members can differ in their site and coverage, and their own records have the known errors."], "members": [{"member": "0", "note": "1s of C in C6H18N3Sn, bonded to 3 H and N; its sort is unchecked against measurements", "r²SCAN": 290.39, "HSE06": 290.43, "PBEsol": 290.32}, {"member": "1", "note": "1s of C in C4H12N2Sn, bonded to 3 H and N; its own record has a doubt; its sort is unchecked against measurements", "r²SCAN": 290.57, "HSE06": 290.63, "PBEsol": 290.5}], "agreement": {"margin": 0.1, "all methods": {"on_each_member's_sign": {"agree": 2, "disagree": 0}, "on_each_pair's_order": {"agree": 1, "disagree": 0}}, "HSE06 against r²SCAN": {"on_each_member's_sign": {"agree": 2, "disagree": 0}, "on_each_pair's_order": {"agree": 1, "disagree": 0}, "mean_difference": 0.05, "mean_absolute_difference_as_percent_of_the_mean_size": 0.0, "mean_absolute_difference_in_changes_between_members_as_percent_of_their_mean_size": 11.1}, "PBEsol against r²SCAN": {"on_each_member's_sign": {"agree": 2, "disagree": 0}, "on_each_pair's_order": {"agree": 1, "disagree": 0}, "mean_difference": -0.07, "mean_absolute_difference_as_percent_of_the_mean_size": 0.0, "mean_absolute_difference_in_changes_between_members_as_percent_of_their_mean_size": 0.0}}}, {"quantity": "shift from the substrate's own line, of a surface atom that the species has changed, in eV", "methods_and_checks": ["Plane-wave PAW DFT in VASP 6.6.1, as the difference of total energies with and without a core hole, corrected on a surface for the hole's periodic images. Each functional takes the same structure, which r²SCAN+rVV10 in our DFT code relaxed, mostly from a learned potential's proposal. Each element's binding energies are tied to one measured line, so the functionals' agreement on their size shows little, and it's their changes between members that test them. The runs have a frozen core, and on our test molecules r²SCAN's 2p shifts of Al, Si, P and S were on average 6 to 7% larger than all-electron PySCF's, by up to 0.6 eV, and some metals' were off by as large a share or more. A small shift whose initial- and final-state parts nearly cancel can be off by a larger one. A member with unlike atoms of an element gives the sort that its note names. Unless the quantity names an element, that atom can be of another element from one member to the next, as the one that binds comes first. Outside metals each face has its own zero, its vacuum level, so a change of binding energy between faces includes that of their potentials, and spectra wouldn't show it as it stands. Members can differ in their site and coverage, and their own records have the known errors."], "members": [{"member": "0", "note": "4f7/2 of surface Hf bonded to 6 O, and to N of the species; its own record has a doubt; its sort is unchecked against measurements. Its energy was slow to settle, probably as electrons drifted into a level that the hole pulls down, so every functional's value may include some or all of that transfer.", "HSE06": 0.11, "PBEsol": 0.04}, {"member": "1", "note": "4f7/2 of surface Hf bonded to 6 O, and to N of the species; its own record has a doubt; its sort is unchecked against measurements", "HSE06": 0.09, "PBEsol": 0.04}]}]}